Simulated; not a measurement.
{"material": "amorphous SiO₂/largely crystalline HfO₂ with an oxide layer of 75% Ca and 25% Nb", "family": "dipole layers between amorphous silica and largely crystalline hafnia", "design": {"dopant": "Nb", "codopant": "Ca", "share": 75}, "added_cations_1e14_per_cm2": {"Ca": 5.44, "Nb": 1.81}, "method": "Learned potentials made this structure. NEP89 quenched the two films, and PET-MAD relaxed them, and then, with every mass set to 25 u, melted the middle of the stack at 5000 K, held it at 3200 K for 4.5 ps, cooled it to 1400 K in 9 ps and then to 100 K, and relaxed it. r²SCAN at 500 eV (PAW, Γ point, dipole correction) then relaxed it for up to 12 steps, towards 0.12 eV/Å. Atoms tagged 0 stayed where the potentials put them, and those tagged 2 moved as one body. The undoped stacks' and crystalline oxides' values were calculated beforehand in the DFT code, with the same PAW files. A threshold shift is the vacuum step of a blank, which is the same stack with a layer of HfO₂, less this stack's.", "check_against_measurements": "This method missed its check: for six elements, differences between mean shifts were 0.32 V off, where 0.25 was allowed and predicting no change gives 0.44. That supports a large change's direction, and not its size. The other quantities are unchecked. No measured shift was compared for Ca. No measured shift was compared for Nb.", "limits": "There is no silicon channel, gate metal or fixed charge, and the layer was put at the interface by hand. The potentials have no explicit long-range electrostatics. PET-MAD's energies favour large dipoles more than r²SCAN's do, so it probably exaggerates differences between layers. The slab's free faces can set its gap. The melt's height is fixed by an assumed volume for each oxide, which the added thickness mostly repeats.", "note": "This is one small glass. Its step scatters from glass to glass by 0.6 to 1.2 V, depending on the layer, so only the mean of many is a prediction. A state's shares are as the DFT code divides it among the atoms, and another division would give other shares.", "zero_of_the_shifts": "The blank only adds HfO₂ to HfO₂, which should shift nothing, yet its vacuum step lies 0.26 ± 0.05 V from that of the stack with no layer, for an unknown cause. So the zero of these shifts is unsure by about that much, and those from the blank were mostly more negative than the measured ones.", "threshold_shift_of_all_cells_V": {"mean": -0.777, "standard_error": 0.077, "cells": 128, "mean_from_the_stack_with_no_layer": -0.513}, "r2SCAN": {"vacuum_step_hafnia_less_silica_eV": -0.799, "slab_gap_eV": 3.49, "highest_filled_state_shares": {"O": 0.94, "Si": 0.0, "Hf": 0.05, "Nb": 0.0, "Ca": 0.01}, "lowest_empty_state_shares": {"O": 0.34, "Si": 0.01, "Hf": 0.05, "Nb": 0.59, "Ca": 0.01}, "threshold_shift_V": -1.055, "largest_force_left_eV_per_angstrom": 0.11, "dopants": {"Ca": {"effective_coordination_number": 4.94, "oxygen_bond_angstrom": 2.351, "share_of_its_oxygens_on_Si": 0.29, "share_of_its_oxygens_on_Hf": 0.67}, "Nb": {"effective_coordination_number": 4.19, "oxygen_bond_angstrom": 1.88, "share_of_its_oxygens_on_Si": 0.44, "share_of_its_oxygens_on_Hf": 0.33}}, "Si_O_Si_bridges": 43, "oxygens_on_one_Si": 10, "O_O_bonds": 0}, "structure_from_the_learned_potentials": {"cell_angstrom": [10.5, 10.5, 29.0], "elements": "O O O O O O O O O O Si O O Si O Si O Si Si Si O O Si O Si Si O O O O O O O O O Si Si Si Si O O O O Si Si Si Si O O O O O O Si O Si Si Si O Si Si O O O Si O O O O O O O Hf O O Hf O O O Hf Hf O Hf O Hf Hf Hf Hf O Hf O O Hf O O O Hf Hf Hf O O O O O O O O O O O O Hf Hf O Hf Hf O O O Hf O O Hf O O O O O Hf O O O O O O Hf O O Hf O O O O Hf Nb O Ca Ca Ca O O Nb Ca Ca O O O O O O O O Ca", "tags": "0000001010011001100101110011100000010111111100110101001010111010101111111112112222111122112121221122222111122212112212111111212121221221221122221111111111111111111", "positions_angstrom": [[5.554, 1.892, 6.276], [6.562, 4.452, 5.768], [10.26, 9.547, 7.713], [0.335, 1.472, 8.832], [4.855, 10.169, 7.64], [3.696, 0.195, 5.3], [5.139, 4.292, 12.72], [0.95, 10.071, 5.387], [1.611, 8.399, 12.232], [6.982, 8.707, 7.741], [5.445, 3.518, 6.57], [8.044, 10.365, 14.548], [4.881, 1.246, 11.315], [2.313, 3.588, 6.204], [0.058, 5.784, 7.979], [3.464, 7.312, 9.604], [6.502, 6.504, 13.016], [0.138, 5.9, 6.364], [1.889, 1.726, 8.436], [2.51, 4.854, 11.175], [4.656, 7.613, 8.546], [2.169, 6.955, 8.71], [9.403, 0.393, 13.908], [8.257, 4.004, 9.597], [2.177, 0.62, 5.76], [10.296, 10.442, 9.042], [2.056, 0.706, 15.554], [2.482, 0.452, 11.844], [7.852, 2.014, 11.065], [8.821, 9.131, 5.683], [3.919, 3.954, 6.112], [5.776, 3.847, 8.16], [0.394, 7.495, 6.015], [2.238, 0.575, 7.368], [6.264, 9.827, 5.5], [5.536, 10.228, 11.408], [7.304, 8.705, 6.128], [3.343, 1.74, 11.135], [0.927, 6.07, 9.262], [9.927, 7.279, 12.994], [8.841, 10.463, 9.755], [6.213, 5.368, 10.346], [3.216, 8.767, 10.308], [5.132, 3.453, 14.136], [7.601, 5.665, 6.21], [6.919, 4.729, 8.964], [8.357, 0.507, 11.198], [4.84, 9.362, 12.531], [7.612, 5.646, 7.833], [3.57, 6.051, 10.686], [9.173, 5.46, 5.764], [9.539, 0.405, 12.277], [2.057, 3.175, 7.751], [10.387, 9.056, 6.171], [0.828, 9.782, 10.096], [5.102, 0.3, 6.156], [6.318, 5.255, 12.032], [5.566, 8.991, 8.506], [1.483, 4.697, 9.926], [2.023, 9.512, 11.112], [8.487, 3.489, 11.115], [7.103, 7.134, 5.673], [7.705, 4.396, 12.188], [1.957, 2.213, 5.338], [0.702, 7.021, 12.042], [1.336, 4.87, 5.854], [5.758, 9.564, 9.964], [9.973, 3.444, 11.792], [3.031, 3.32, 11.476], [0.214, 6.89, 10.485], [2.956, 1.564, 9.597], [7.11, 10.233, 11.88], [4.975, 9.348, 17.348], [4.189, 4.18, 15.341], [6.245, 5.631, 17.242], [1.345, 7.194, 22.168], [8.383, 1.698, 19.979], [1.686, 3.19, 13.745], [8.345, 5.828, 23.644], [10.096, 4.529, 23.273], [4.848, 1.945, 22.171], [4.848, 5.825, 23.64], [6.522, 6.1, 19.27], [4.27, 9.294, 19.502], [10.119, 0.476, 19.562], [2.65, 2.604, 15.417], [6.594, 9.778, 23.27], [6.598, 4.532, 23.271], [0.625, 4.48, 18.864], [6.667, 2.812, 19.343], [6.594, 8.305, 21.878], [8.259, 7.103, 19.987], [1.344, 1.943, 22.172], [1.24, 6.999, 20.0], [1.344, 8.634, 23.693], [8.343, 0.576, 23.647], [4.696, 4.381, 17.446], [8.614, 8.13, 17.642], [10.093, 9.779, 23.271], [3.096, 3.055, 21.886], [10.096, 3.055, 21.885], [8.342, 8.635, 23.69], [4.849, 3.385, 23.697], [3.264, 5.748, 18.032], [1.433, 9.904, 19.19], [1.059, 3.578, 16.25], [3.463, 0.296, 17.6], [4.842, 0.576, 23.643], [10.096, 8.305, 21.881], [3.095, 8.306, 21.881], [9.653, 6.481, 17.799], [8.345, 7.193, 22.166], [9.752, 5.634, 19.628], [5.156, 9.494, 15.408], [4.844, 7.194, 22.166], [3.096, 4.529, 23.273], [0.178, 1.187, 17.742], [1.346, 5.824, 23.641], [8.907, 9.556, 19.028], [3.318, 0.53, 19.578], [4.956, 1.695, 20.023], [5.377, 4.376, 19.413], [1.275, 2.844, 18.143], [3.173, 2.87, 17.522], [8.346, 3.386, 23.697], [9.633, 1.931, 14.405], [10.093, 5.776, 21.685], [6.59, 8.023, 18.106], [8.346, 1.942, 22.172], [8.038, 4.509, 19.439], [1.345, 3.383, 23.7], [3.088, 0.527, 21.686], [1.46, 1.836, 19.993], [3.095, 5.778, 21.686], [10.091, 0.527, 21.687], [3.035, 7.36, 19.226], [4.845, 8.633, 23.694], [6.592, 0.527, 21.686], [1.548, 9.945, 17.133], [4.88, 6.958, 20.064], [1.342, 0.575, 23.645], [6.597, 5.777, 21.683], [6.598, 3.056, 21.883], [3.094, 9.78, 23.271], [10.382, 3.519, 13.689], [10.277, 8.976, 16.708], [3.493, 10.213, 14.034], [1.208, 5.811, 16.854], [6.724, 9.737, 19.838], [4.327, 1.998, 14.174], [2.767, 8.296, 17.4], [10.103, 8.087, 14.788], [7.486, 5.396, 15.142], [6.61, 8.643, 13.816], [1.098, 7.21, 15.141], [6.179, 2.842, 17.483], [1.6, 5.643, 12.344], [9.674, 4.896, 14.586], [0.11, 9.839, 14.242], [6.333, 0.135, 17.777], [6.618, 3.324, 14.701], [8.365, 7.606, 15.545], [6.696, 1.282, 15.839]]}, "structure_after_r2SCAN": {"cell_angstrom": [10.5, 10.5, 29.0], "elements": "O O O O O O O O O O Si O O Si O Si O Si Si Si O O Si O Si Si O O O O O O O O O Si Si Si Si O O O O Si Si Si Si O O O O O O Si O Si Si Si O Si Si O O O Si O O O O O O O Hf O O Hf O O O Hf Hf O Hf O Hf Hf Hf Hf O Hf O O Hf O O O Hf Hf Hf O O O O O O O O O O O O Hf Hf O Hf Hf O O O Hf O O Hf O O O O O Hf O O O O O O Hf O O Hf O O O O Hf Nb O Ca Ca Ca O O Nb Ca Ca O O O O O O O O Ca", "tags": "0000001010011001100101110011100000010111111100110101001010111010101111111112112222111122112121221122222111122212112212111111212121221221221122221111111111111111111", "positions_angstrom": [[5.554, 1.892, 6.276], [6.562, 4.452, 5.768], [10.26, 9.547, 7.713], [0.335, 1.472, 8.832], [4.855, 10.169, 7.64], [3.696, 0.195, 5.3], [5.308, 4.204, 12.681], [0.95, 10.071, 5.387], [1.64, 8.354, 12.172], [6.982, 8.707, 7.741], [5.445, 3.518, 6.57], [8.283, 10.208, 14.533], [4.926, 1.208, 11.262], [2.313, 3.588, 6.204], [0.058, 5.784, 7.979], [3.469, 7.322, 9.603], [6.56, 6.48, 13.017], [0.138, 5.9, 6.364], [1.889, 1.726, 8.436], [2.564, 4.841, 11.136], [4.656, 7.613, 8.546], [2.155, 6.987, 8.729], [9.622, 0.286, 13.886], [8.25, 3.957, 9.579], [2.177, 0.62, 5.76], [10.296, 10.442, 9.042], [2.321, 0.61, 15.567], [2.53, 0.43, 11.841], [7.958, 2.024, 11.176], [8.821, 9.131, 5.683], [3.919, 3.954, 6.112], [5.776, 3.847, 8.16], [0.394, 7.495, 6.015], [2.238, 0.575, 7.368], [6.264, 9.827, 5.5], [5.607, 10.209, 11.392], [7.304, 8.705, 6.128], [3.39, 1.718, 11.12], [0.935, 6.06, 9.261], [9.999, 7.223, 13.04], [8.85, 10.478, 9.761], [6.256, 5.379, 10.344], [3.253, 8.788, 10.29], [5.345, 3.336, 14.078], [7.601, 5.665, 6.21], [6.919, 4.729, 8.964], [8.436, 0.504, 11.234], [4.943, 9.3, 12.496], [7.612, 5.646, 7.833], [3.61, 6.052, 10.66], [9.173, 5.46, 5.764], [9.662, 0.295, 12.25], [2.057, 3.175, 7.751], [10.387, 9.056, 6.171], [0.852, 9.774, 10.07], [5.102, 0.3, 6.156], [6.421, 5.244, 12.017], [5.566, 8.991, 8.506], [1.537, 4.69, 9.888], [2.043, 9.507, 11.093], [8.594, 3.498, 11.103], [7.103, 7.134, 5.673], [7.86, 4.474, 12.149], [1.957, 2.213, 5.338], [0.731, 6.977, 12.035], [1.336, 4.87, 5.854], [5.843, 9.548, 9.954], [10.097, 3.424, 11.752], [3.122, 3.318, 11.426], [0.192, 6.826, 10.497], [2.954, 1.544, 9.595], [7.171, 10.251, 11.899], [5.257, 9.206, 17.325], [4.436, 4.063, 15.303], [6.534, 5.475, 17.208], [1.665, 6.984, 22.151], [8.692, 1.52, 19.96], [1.886, 3.13, 13.714], [8.665, 5.618, 23.627], [10.415, 4.319, 23.256], [5.168, 1.735, 22.154], [5.168, 5.616, 23.623], [6.816, 5.915, 19.25], [4.568, 9.115, 19.46], [10.401, 0.298, 19.556], [2.884, 2.51, 15.374], [6.913, 9.568, 23.253], [6.918, 4.322, 23.254], [0.919, 4.278, 18.848], [6.97, 2.625, 19.305], [6.914, 8.095, 21.861], [8.567, 6.913, 19.942], [1.664, 1.733, 22.155], [1.564, 6.806, 19.981], [1.664, 8.424, 23.676], [8.663, 0.366, 23.631], [4.993, 4.218, 17.424], [8.908, 7.941, 17.681], [10.413, 9.57, 23.254], [3.416, 2.845, 21.87], [10.416, 2.845, 21.868], [8.662, 8.425, 23.673], [5.169, 3.175, 23.68], [3.579, 5.609, 18.004], [1.724, 9.716, 19.187], [1.297, 3.424, 16.24], [3.726, 0.161, 17.608], [5.162, 0.366, 23.626], [10.415, 8.095, 21.864], [3.415, 8.096, 21.864], [10.014, 6.325, 17.801], [8.665, 6.983, 22.149], [10.059, 5.433, 19.609], [5.374, 9.466, 15.384], [5.164, 6.984, 22.149], [3.416, 4.319, 23.256], [0.471, 1.006, 17.739], [1.666, 5.614, 23.624], [9.186, 9.388, 19.046], [3.605, 0.355, 19.581], [5.266, 1.503, 20.003], [5.673, 4.187, 19.38], [1.579, 2.663, 18.111], [3.459, 2.74, 17.445], [8.666, 3.176, 23.681], [9.836, 1.833, 14.356], [10.412, 5.566, 21.668], [6.872, 7.865, 18.093], [8.665, 1.733, 22.156], [8.338, 4.32, 19.399], [1.665, 3.173, 23.684], [3.408, 0.317, 21.67], [1.785, 1.658, 19.969], [3.415, 5.568, 21.67], [10.411, 0.317, 21.671], [3.348, 7.206, 19.213], [5.165, 8.424, 23.677], [6.912, 0.318, 21.67], [1.835, 9.798, 17.14], [5.188, 6.772, 20.046], [1.662, 0.365, 23.628], [6.917, 5.568, 21.666], [6.918, 2.846, 21.867], [3.414, 9.571, 23.254], [10.579, 3.426, 13.639], [10.53, 8.852, 16.723], [3.63, 10.095, 14.022], [1.517, 5.67, 16.819], [6.994, 9.554, 19.821], [4.513, 1.898, 14.08], [3.054, 8.149, 17.368], [10.323, 8.02, 14.828], [7.703, 5.301, 15.076], [6.764, 8.592, 13.756], [1.325, 7.124, 15.105], [6.474, 2.684, 17.445], [1.654, 5.608, 12.315], [9.887, 4.776, 14.574], [0.353, 9.771, 14.23], [6.601, -0.007, 17.763], [6.836, 3.186, 14.619], [8.615, 7.469, 15.596], [6.884, 1.132, 15.787]]}, "run_times": ["melt and quench of 2 cells with the learned potential PET-MAD, 64 runs (163 atoms): 3,437 to 7,328 s each on 4 vCPUs (AMD EPYC).", "r²SCAN relaxation, 128 runs (163 atoms): 124 to 927 s each on 16 vCPUs (AMD EPYC, Intel Xeon).", "HSE06 single point, 4 runs (163 atoms): 582 to 1,084 s each on 16 vCPUs (AMD EPYC, Intel Xeon)."]}